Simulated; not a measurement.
{"formula": "SnSe", "space_group": "Pnma", "property": "relaxed structure and ground state", "method": {"name": "rVV10", "program": "VASP 6.6.1", "in_general": "The crystal is relaxed with density functional theory in VASP, a plane-wave PAW code, using rVV10, a nonlocal van der Waals functional, with spin. DFT starts from a learned potential's guess (PET-MAD or PET-OMat) where that lies near the starting structure, and from the starting structure too where the guess goes far. A few collinear magnetic orders are tried wherever a moment survives, and the relaxation keeps the starting symmetry unless such an order lowers it. All this is at 0 K, for perfectly ordered crystals, without zero-point energy, spin–orbit coupling or a Hubbard U. VASP gives the energies, forces and stresses, and our own optimiser moves the atoms and the cell, with the stress corrected for the finite cutoff."}, "structure": {"cell": {"a": 11.845, "b": 4.248, "c": 4.593}, "sites": [["Sn", "4c", 0.1202, 0.25, 0.1216], ["Se", "4c", 0.3559, 0.25, 0.0298]], "relaxed_in": "rVV10", "starting_structure": "a calculated one from the Materials Project", "before_relaxation": {"space_group": "Pnma", "cell": {"a": 11.664, "b": 4.126, "c": 4.701}, "sites": [["Sn", "4c", 0.1188, 0.25, 0.1234], ["Se", "4c", 0.3514, 0.25, 0.0092]]}}, "values": {"volume_Å3_per_atom": 28.89, "density_g_per_cm3": 5.68, "formation_energy_eV_per_atom": -0.469, "band_gap_eV": 0.56, "least_direct_gap_eV": 0.81, "magnetic_order": "none"}, "notes_on_the_results": {"notes": ["Relaxed SnSe: space group Pnma, 8 atoms in the primitive cell, 28.89 Å³ per atom, 5.68 g/cm³", "Neighbours: Sn has 6 Se (3 at 2.82 to 2.85 and 3 at 3.46 to 3.52 Å) [SnSe₃ trigonal pyramid]. Se has 6 Sn (3 at 2.82 to 2.85 and 3 at 3.46 to 3.52 Å). The shortest Sn–Sn distance is 3.72 Å.", "The strongest bonds, judged by their lengths, form layers, and the shortest contact between those is Sn–Se at 3.52 Å.", "Formation energy: −0.469 eV per atom, from grey Sn (space group Fd-3m) and trigonal Se (space group P3_121).", "Magnetism: no moments survive from a start with parallel spins.", "Band gap (rVV10): 0.56 eV, indirect, from a point near k = (0, 0, 0.35) to a point near k = (0, 0.36, 0). The least direct gap is 0.81 eV, at a point near k = (0, 0, 0.36). Here k is in the reciprocal axes of the conventional cell."]}, "run_times": {"this_calculation": ["VASP, rVV10 single point (8 atoms, 24 k-points, spin-polarised, light settings): 42 s on 16 vCPUs (AMD EPYC).", "The learned potential PET-OMat, finite-difference Hessian to precondition DFT's relaxation, 2 runs (8 atoms): 8 to 12 s each on 4 vCPUs (AMD EPYC).", "VASP, rVV10 relaxation, 2 runs (8 atoms): 5.0 min (48 k-points, 6 steps) and 7.0 min (100 k-points, 5 steps) on 16 vCPUs (Intel Xeon).", "VASP, rVV10 single point with band energies (8 atoms, 100 k-points, bands at 169 k-points): 8.4 min on 16 vCPUs (Intel Xeon).", "Together these used 5.7 vCPU-hours."]}}